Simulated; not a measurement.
{"reaction": "[Ru(NH₃)₃(H₂O)₃]³⁺ + e⁻ ⇌ [Ru(NH₃)₃(H₂O)₃]²⁺", "what": "Reduction of Ru(III) with 3 × ammonia, at a net charge of +3, to Ru(II), with no proton", "ligand": {"name": "ammonia", "as_a_neutral_molecule": "NH₃", "SMILES_without_its_movable_protons,_and_with_its_donors_numbered": "[NH3:1]"}, "about": "An equilibrium in water at 25 °C and infinite dilution, of the sort that decides what wet etches, cleans and polishes dissolve and keep in solution. A complex here has one central atom, and is given in its lowest form found, with whatever number of bound waters that has. Ions and ligands are crossed to fill series, so many of these species would really precipitate, polymerise or react further, or form too slowly to be seen, and none of that is considered.", "series": ["Reduction of M(III) with 3 × ammonia, at a net charge of +3, to M(II), with no proton", "Reduction of Ru(III) with 3 × L, at a net charge of +3, to Ru(II), with no proton", "Reduction of Ru(III) with n × ammonia, at a net charge of +3, to Ru(II), with no proton", "Reduction of Ru(III) with 3 × ammonia, at a net charge of q, to Ru(II), with no proton"], "method": {"solvent": "There are two models of the water, both inside a continuum. The fuller one gives each solute 12 explicit outer waters, beyond any that are bound to its centre. The other has no outer waters. The continuum has no hydrogen bonds, and hydrates small or highly charged ions too weakly, so without outer waters a reaction that neutralises charge is often too favourable by many powers of ten.", "structures": "The learned potential OrbMol-v2, with a cheap continuum and corrections from DFT, searched the number of bound waters, the donors, the protons' places, the shape and the conformation. The lowest forms were then relaxed in B3LYP-D4 by PySCF, in C-PCM water with SMD's radii, with def2-SVP on H to F, def2-TZVP on heavier atoms (less the main groups' f functions), and diffuse functions on N, chalcogens and halogens. They were ranked by their free energy in ωB97M-V, the main method, less 8 kJ/mol for each bound water, which is our estimate of its gain from outer waters. The lowest was given outer waters, as were any close second and any likely form with one or two more bound waters, which may last only among outer ones. The lowest of those was then taken, by that method and the potential's vibrations, or by DFT's own where those were in doubt. It's used in every method. The model with no outer waters uses the form from which that cluster was begun, which needn't be its own lowest. Except under its clusters, a species is described below as it is with no outer waters.", "outer_waters": "The learned potential searched about 250 arrangements of the outer waters on that form, and B3LYP-D4 relaxed the whole of the likeliest cluster in which the solute keeps its protons and ligands. Its vibrations are from one-sided differences of DFT's forces, less the potential's estimate of their anharmonic error. A solute X has the chemical potential of X(H₂O)₁₂, less that of (H₂O)₁₂ at a twelfth of the liquid's concentration. One minimum so stands for the liquid's many arrangements. Bound waters may come off as it relaxes, which leaves more than 12 outer ones, and those further ones are subtracted at water's own chemical potential. The solute's conformation isn't searched again among the waters, so it may keep an inner hydrogen bond that they would really open. A free ligand, or an ion with only water's ligands, usually has the mean of two or three independent searches. Any CCSD(T) value with outer waters is ωB97M-V's, plus what CCSD(T) changes in the reaction without them, in which each proton is for this counted as H₃O⁺ less H₂O. There is none if a species has another form among the waters.", "free_energies": "All methods share the terms for nuclear motion: a rigid rotor with B3LYP-D4's unscaled harmonic vibrations, from differences of its forces, with Grimme's free-rotor entropy for modes under about 100 cm⁻¹. Small imaginary wavenumbers, which waters' nearly free turns often give, count as real. The terms include the spin's multiplicity and the symmetry number, which for a complex and its clusters is that of its donors on the nearest ideal polyhedron, halved if it's chiral and its ligand isn't. A linear complex has the whole molecule's, if that is larger. Other forms, conformers and orbital degeneracy aren't counted. Solutes are at 1 mol/L, and water is the pure liquid.", "energies": "Final energies are single points by PySCF, in the def2-TZVPD basis with density fitting, in SMD's continuum of water at 25 °C, with SMD18's radii for Br and I and at least 2 Å for each metal. Elements past Kr have def2's scalar-relativistic core potentials, and there is no other relativity, no spin–orbit coupling and no counterpoise correction. The second continuum is C-PCM, with 1.2 times the van der Waals radii (1.32 Å for H, and at least 2.4 Å for metals) and no surface tensions. The values in a vacuum are on the same structures. There most ions with two or more negative charges don't bind their last electrons, which only the basis holds in. Open shells are unrestricted. Several fillings of the centre's open shell were tried where its levels lie close. ", "water": "With outer waters, a water molecule's chemical potential is the step from (H₂O)₁₂ to (H₂O)₁₃, by the means of about 16 searches of each. Without them, it's that of one molecule in the continuum, at 55.34 mol/L.", "protons": "With outer waters, the proton's chemical potential is calculated, as the step from (H₂O)₁₂ to H⁺(H₂O)₁₂. Without them it isn't calculated: its hydration free energy is −1112.5 kJ/mol, which Tissandier and colleagues derived from measurements (as given by Kelly, Cramer and Truhlar, J. Phys. Chem. B 111, 408).", "electrons": "The electron is at the standard hydrogen electrode, with H₂ gas at 1 bar calculated in the same method.", "properties": "Charges, spins and Wiberg's bond orders are of ωB97M-V's orbitals in SMD, in intrinsic atomic orbitals that are built on the free atoms' Hartree–Fock orbitals. The frontier levels are that calculation's too, where the lowest empty one is often a diffuse state, and the dipole is about the centre of mass.", "tests": "Of 464 species that were searched again with twice the starts, 13 came out over 14 kJ/mol lower with outer waters, which is 2.5 powers of ten in a constant, and 13 as much higher. The largest fall was 25 kJ/mol. Of 925 searches of outer waters on ions that had several, 1 ended over 25 kJ/mol above their middle one, or the lower of two. Such a stray is left out, but wouldn't be noticed in a complex with a ligand, which nearly always has only one. In 189 reactions with no outer waters, ωB97M-V/def2-QZVPPD was 2.9 kJ/mol from the main method on average (4.2% of their free energies' mean size). In 189 reactions with no outer waters, ωB97M-V by Psi4 was 0.9 kJ/mol from the main method on average (1.3% of their free energies' mean size).", "runs": "The runs below include those on rival forms, whose warnings needn't apply to the forms that are used."}, "results": [{"model": "with 12 outer waters", "equation": "[Ru(NH₃)₃(H₂O)₃]³⁺ + e⁻ ⇌ [Ru(NH₃)₃(H₂O)₃]²⁺", "known_error": "Against 76 potentials that were measured, or follow from measured constants, ωB97M-V's values with 12 outer waters were 0.20 V off on average (34% of their mean size), with a mean error of +0.12. The other methods' average misses were: PBE0-D3(BJ) 0.19, r²SCAN-D4 0.31, CCSD(T) 0.08 (on 12). Between like-charged cases that differ only in the ion or the ligand, the 104 changes were off by 35% of their measured mean size, and 96% of the 83 of 0.2 V or more had the right sign. Within one oxidation state, the 46 changes were off by 14% of their measured mean size, and 100% of the 35 of 0.2 V or more had the right sign. The check of ωB97M-V, whose marks were 0.3 V, 50% and 85%, was passed. For the 11 with this case's charges, the mean error was +0.10, with a standard deviation of 0.11. For the 5 with this ion, the mean error was +0.05, with a standard deviation of 0.07. For the 5 with this ligand, the mean error was +0.09, with a standard deviation of 0.03.", "scatter": "Independent searches of one solute's outer waters scatter by about 6 kJ/mol, which here is a standard deviation of about 0.08 in the value.", "standard potential against the hydrogen electrode, in V": {"ωB97M-V": 0.28, "PBE0-D3(BJ)": 0.25, "r²SCAN-D4": -0.04}, "agreement": "The 3 methods differ in sign, and span 0.32, or 114% of ωB97M-V's value. They share the structures and the model of the water, whose errors aren't in that spread."}, {"model": "with no outer waters", "equation": "[Ru(NH₃)₃(H₂O)₃]³⁺ + e⁻ ⇌ [Ru(NH₃)₃(H₂O)₃]²⁺", "known_error": "Against 76 potentials that were measured, or follow from measured constants, ωB97M-V's values with no outer waters were 0.47 V off on average (83% of their mean size), with a mean error of +0.43. The other methods' average misses were: PBE0-D3(BJ) 0.36, r²SCAN-D4 0.27, LC-ωPBE-D3(BJ) 0.44, CCSD(T) 0.29 (on 12). Between like-charged cases that differ only in the ion or the ligand, the 104 changes were off by 29% of their measured mean size, and 99% of the 83 of 0.2 V or more had the right sign. Within one oxidation state, the 46 changes were off by 18% of their measured mean size, and 100% of the 35 of 0.2 V or more had the right sign. The check of ωB97M-V, whose marks were 0.3 V, 50% and 85%, was missed. For the 11 with this case's charges, the mean error was +0.71, with a standard deviation of 0.29. For the 5 with this ion, the mean error was +0.47, with a standard deviation of 0.24. For the 5 with this ligand, the mean error was +0.44, with a standard deviation of 0.12.", "standard potential against the hydrogen electrode, in V": {"ωB97M-V": 0.74, "PBE0-D3(BJ)": 0.44, "r²SCAN-D4": 0.2, "LC-ωPBE-D3(BJ)": 0.42}, "agreement": "The 4 methods agree in sign, and span 0.54, or 73% of ωB97M-V's value. They share the structures and the model of the water, whose errors aren't in that spread.", "in_another_continuum": {"ωB97M-V in C-PCM": 1.14}}], "free_energy's_parts_kJ_per_mol, with H₂ as the reductant": {"ωB97M-V energy in a vacuum": 33.6, "ωB97M-V SMD solvation": 1039.3, "the protons' cited hydration": -1112.5, "B3LYP-D4 nuclear motion, with spin and symmetry": -31.3, "total with no outer waters": -71.0, "ωB97M-V change to the model with outer waters": 43.6, "total with 12 outer waters": -27.4}, "species": [{"species": "[Ru(NH₃)₃(H₂O)₃]³⁺", "spin": "doublet", "spins_tried": ["doublet"], "ωB97M-V_⟨S²⟩": 0.754, "coordination_number": 6, "shape": "octahedral", "opposite_each_other": ["H₂O and NH₃", "H₂O and NH₃", "H₂O and NH₃"], "bonds_to_the_centre": [{"donor": "NH₃", "B3LYP-D4_lengths_Å": [2.071, 2.074, 2.074], "ωB97M-V_bond_orders": [0.5, 0.49, 0.49]}, {"donor": "H₂O", "B3LYP-D4_lengths_Å": [2.08, 2.104, 2.116], "ωB97M-V_bond_orders": [0.33, 0.31, 0.3]}], "ωB97M-V_charges_e": {"Ru": 1.33, "NH₃, on average": 0.34, "H₂O, on average": 0.21}, "ωB97M-V_spin_on_the_centre": 0.99, "most_positive_proton": {"on": "O", "ωB97M-V_charge_e": 0.452, "B3LYP-D4_bond_length_Å": 0.974}, "ωB97M-V_levels_eV": {"highest filled": -10.303, "lowest empty": -1.591}, "ωB97M-V_dipole_D": 3.96, "ωB97M-V_SMD_solvation_energy_kJ_per_mol": -1880.4, "B3LYP-D4_zero_point_energy_kJ_per_mol": 515.1, "symmetry_number": 3, "searched": {"relaxations by the learned potential": 528, "constitutions ranked by DFT": 8, "forms that DFT began to relax": 14}, "B3LYP-D4_harmonic_wavenumbers_cm⁻¹": "54i 88 114 126 135 152 174 176 192 203 204 220 227 259 262 360 379 408 475 487 494 499 510 553 725 746 749 768 786 810 826 830 870 1322 1326 1346 1571 1576 1578 1582 1585 1596 1599 1616 1646 3419 3420 3424 3517 3519 3522 3527 3527 3527 3706 3715 3720 3784 3790 3794", "B3LYP-D4_atoms_Å": "Ru 0.000 0.000 0.000; N 0.959 1.759 0.536; H 0.789 1.970 1.527; H 1.978 1.720 0.423; H 0.631 2.570 0.000; N 0.487 0.378 -1.977; H 0.513 -0.498 -2.512; H 1.404 0.821 -2.104; H -0.205 0.980 -2.437; N 1.755 -1.055 0.329; H 1.841 -1.360 1.305; H 2.607 -0.527 0.107; H 1.785 -1.905 -0.246; O -0.943 -1.762 -0.577; O -1.828 1.016 -0.323; O -0.550 -0.400 1.991; H 0.105 -0.255 2.697; H -1.794 1.893 -0.743; H -1.022 -2.472 0.085; H -1.387 -0.015 2.305; H -1.806 -1.681 -1.019; H -2.406 1.112 0.454", "its_clusters_with_outer_waters": [{"hydrogen_bonds_given_to_the_outer_waters": 12, "hydrogen_bonds_taken_from_them": 0, "ωB97M-V_charge_on_them_e": 0.7, "B3LYP-D4_bonds_to_the_centre_Å": {"NH₃": [2.083, 2.084, 2.09], "H₂O": [2.046, 2.074, 2.138]}, "ωB97M-V_chemical_potential_less_that_with_no_outer_waters_kJ_per_mol": -47.8}], "the_first_cluster's_B3LYP-D4_atoms_Å": "Ru 0.000 0.000 0.000; N 1.011 1.773 -0.420; H 1.046 2.370 0.412; H 1.980 1.596 -0.718; H 0.542 2.310 -1.160; N 0.802 -0.750 -1.770; H 0.744 -1.771 -1.792; H 1.801 -0.498 -1.840; H 0.345 -0.397 -2.622; N 1.670 -0.731 1.022; H 1.465 -0.824 2.025; H 2.488 -0.122 0.943; H 1.964 -1.650 0.678; O -1.004 -1.755 0.310; O -1.741 0.694 -1.030; O -0.714 0.813 1.769; H -0.457 0.292 2.588; H -1.546 1.454 -1.641; H -0.558 -2.560 0.721; H -1.692 0.977 1.758; H -1.959 -1.735 0.579; H -2.429 0.988 -0.390; O -3.312 1.032 1.179; H -3.627 0.099 1.228; H -4.040 1.599 1.474; O -0.120 0.503 -4.391; H 0.615 0.625 -5.013; H -0.843 0.143 -4.929; O 0.020 -3.330 4.060; H -0.807 -3.669 4.439; H 0.721 -3.692 4.627; O -3.603 -1.685 1.080; H -3.778 -2.175 1.900; H -4.222 -2.053 0.428; O 0.197 -3.821 1.347; H 0.188 -3.712 2.327; H -0.287 -4.662 1.157; O 0.788 0.624 6.161; H 0.145 1.316 6.379; H 1.647 1.075 6.186; O 3.511 0.398 -1.461; H 4.079 0.666 -2.198; H 3.962 -0.381 -1.051; O -0.817 2.544 -2.713; H -0.571 1.915 -3.434; H -1.368 3.226 -3.125; O 0.293 -0.578 3.727; H 0.124 -1.531 3.901; H 0.463 -0.154 4.600; O 2.443 -3.602 -0.220; H 2.065 -3.625 -1.112; H 1.673 -3.735 0.384; O 4.608 -1.860 -0.338; H 4.963 -1.726 0.554; H 3.858 -2.489 -0.223; O -1.150 -6.140 0.801; H -0.648 -6.741 0.228; H -1.979 -5.983 0.321"}, {"species": "[Ru(NH₃)₃(H₂O)₃]²⁺", "spin": "singlet", "spins_tried": ["singlet"], "coordination_number": 6, "shape": "octahedral", "opposite_each_other": ["H₂O and NH₃", "H₂O and NH₃", "H₂O and NH₃"], "bonds_to_the_centre": [{"donor": "NH₃", "B3LYP-D4_lengths_Å": [2.104, 2.104, 2.104], "ωB97M-V_bond_orders": [0.43, 0.43, 0.43]}, {"donor": "H₂O", "B3LYP-D4_lengths_Å": [2.198, 2.198, 2.198], "ωB97M-V_bond_orders": [0.23, 0.23, 0.23]}], "ωB97M-V_charges_e": {"Ru": 0.8, "NH₃, on average": 0.25, "H₂O, on average": 0.15}, "most_positive_proton": {"on": "O", "ωB97M-V_charge_e": 0.43, "B3LYP-D4_bond_length_Å": 0.971}, "ωB97M-V_levels_eV": {"highest filled": -7.83, "lowest empty": 0.447}, "ωB97M-V_dipole_D": 1.89, "ωB97M-V_SMD_solvation_energy_kJ_per_mol": -841.2, "B3LYP-D4_zero_point_energy_kJ_per_mol": 504.2, "symmetry_number": 3, "searched": {"relaxations by the learned potential": 352, "constitutions ranked by DFT": 6, "forms that DFT began to relax": 8}, "B3LYP-D4_harmonic_wavenumbers_cm⁻¹": "57 60 69 90 97 112 122 124 125 160 165 166 188 189 197 337 338 343 444 444 451 488 498 512 614 627 632 706 710 712 731 732 741 1280 1281 1290 1592 1594 1596 1597 1597 1598 1600 1601 1602 3424 3425 3425 3520 3521 3522 3524 3524 3524 3742 3744 3744 3814 3814 3816", "B3LYP-D4_atoms_Å": "Ru 0.000 0.000 0.000; N 2.088 0.257 -0.006; H 2.379 1.189 0.305; H 2.491 0.137 -0.941; H 2.585 -0.405 0.599; N 0.232 -2.087 -0.140; H 0.532 -2.396 -1.070; H 0.923 -2.468 0.515; H -0.641 -2.587 0.053; N -0.002 -0.118 2.101; H -0.872 -0.504 2.481; H 0.112 0.800 2.541; H 0.750 -0.704 2.480; O 0.020 0.143 -2.193; O -0.261 2.176 0.168; O -2.179 -0.289 -0.016; H -0.569 -0.490 -2.637; H -0.258 1.013 -2.524; H 0.274 2.690 -0.460; H -1.174 2.467 0.011; H -2.661 0.276 0.610; H -2.586 -0.106 -0.879", "its_clusters_with_outer_waters": [{"hydrogen_bonds_given_to_the_outer_waters": 9, "hydrogen_bonds_taken_from_them": 3, "ωB97M-V_charge_on_them_e": 0.33, "B3LYP-D4_bonds_to_the_centre_Å": {"NH₃": [2.111, 2.112, 2.116], "H₂O": [2.184, 2.198, 2.211]}, "ωB97M-V_chemical_potential_less_that_with_no_outer_waters_kJ_per_mol": -11.3}], "the_first_cluster's_B3LYP-D4_atoms_Å": "Ru 0.000 0.000 0.000; N 2.035 -0.116 0.554; H 2.494 0.796 0.627; H 2.588 -0.650 -0.124; H 2.178 -0.578 1.456; N -0.169 -2.093 0.219; H 0.321 -2.594 -0.530; H 0.212 -2.448 1.100; H -1.142 -2.411 0.189; N -0.573 0.240 2.022; H -1.427 -0.283 2.241; H -0.769 1.215 2.269; H 0.135 -0.083 2.689; O 0.645 -0.231 -2.074; O 0.189 2.185 -0.279; O -2.132 -0.001 -0.533; H 0.808 -1.195 -2.271; H 0.020 0.107 -2.766; H 1.135 2.450 -0.416; H -0.295 2.502 -1.079; H -2.579 0.880 -0.537; H -2.328 -0.434 -1.399; O 3.085 0.764 -2.651; H 2.159 0.450 -2.464; H 3.027 1.228 -3.500; O -0.181 1.252 -6.448; H 0.772 1.092 -6.538; H -0.589 0.654 -7.094; O 2.820 2.688 -0.665; H 3.028 2.078 -1.413; H 3.081 3.571 -0.965; O -3.260 -1.439 1.550; H -2.939 -0.928 0.771; H -4.144 -1.087 1.731; O -1.500 3.284 1.563; H -0.765 3.016 0.959; H -1.374 4.231 1.725; O -3.233 2.488 -0.372; H -4.179 2.648 -0.238; H -2.760 2.867 0.413; O -2.520 -1.225 -2.958; H -3.444 -1.240 -3.250; H -2.093 -0.467 -3.438; O -1.443 3.014 -2.338; H -1.406 3.931 -2.647; H -2.233 2.950 -1.749; O -1.063 0.807 -3.883; H -1.249 1.677 -3.456; H -0.753 0.981 -4.803; O 1.231 -2.800 -2.472; H 0.545 -3.078 -3.123; H 2.072 -2.642 -2.957; O -1.032 -3.374 -3.928; H -1.017 -3.288 -4.893; H -1.598 -2.628 -3.615; O 3.696 -1.920 -3.417; H 3.900 -1.928 -4.364; H 3.585 -0.969 -3.190"}], "run_times": ["a search by a learned potential (OrbMol-v2, with a cheap continuum), with single points by B3LYP-D4 in C-PCM water in PySCF, 4 runs (3 to 22 atoms): 18 to 390 s each on 8 vCPUs (AMD EPYC, Intel Xeon).", "relaxation of the likeliest forms by B3LYP-D4 in C-PCM water, in PySCF, 3 runs (22 atoms): 536 to 1,729 s each on 8 vCPUs (AMD EPYC).", "a search by a learned potential (OrbMol-v2, with a cheap continuum), with single points and forces by B3LYP-D4 in C-PCM water in PySCF, 2 runs (22 atoms): 294 to 296 s each on 8 vCPUs (AMD EPYC).", "relaxation of the likeliest forms by B3LYP-D4 in C-PCM water, in PySCF (3 atoms): 17 s on 4 vCPUs (AMD EPYC).", "vibrations by B3LYP-D4 in C-PCM water, in PySCF, 2 runs (2 to 3 atoms): 5 to 7 s each on 4 vCPUs (AMD EPYC).", "def2-TZVPD single points in PySCF, in four functionals in SMD water, and in ωB97M-V also in C-PCM and a vacuum, 9 runs (2 to 22 atoms): 5 to 611 s each on 4 vCPUs (AMD EPYC, Intel Xeon).", "vibrations by B3LYP-D4 in C-PCM water, in PySCF, 2 runs (22 atoms): 398 to 468 s each on 16 vCPUs (AMD EPYC, Intel Xeon).", "a search of outer waters by a learned potential (OrbMol-v2, with a cheap continuum), 2 runs (58 atoms): 1,005 to 1,013 s each on 32 vCPUs (AMD EPYC).", "relaxation with outer waters by B3LYP-D4 in C-PCM water, in PySCF, 2 runs (58 atoms): 949 to 1,460 s each on 16 vCPUs (AMD EPYC, Intel Xeon).", "vibrations with outer waters by B3LYP-D4 in C-PCM water, in PySCF, 5 runs (58 atoms): 1,898 to 2,313 s each on 32 vCPUs (AMD EPYC, Intel Xeon).", "def2-TZVPD single points in PySCF, in three functionals in SMD water, 2 runs (58 atoms): 1,157 to 1,907 s each on 16 vCPUs (AMD EPYC, Intel Xeon).", "relaxation by B3LYP-D4 in C-PCM water, in PySCF (2 atoms): 17 s on 4 vCPUs (AMD EPYC)."]}